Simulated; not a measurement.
{"property": "migration barrier, by several methods", "host": "MgO", "host_structure": "rock-salt", "defect": "interstitial B", "charge": -1, "unpaired_electrons": 2, "definition": "The highest point of the lowest path that was found on which the guest can travel without end in at least one direction, counted from the defect's lowest form (a form is a relaxed local minimum), at a fixed charge and spin. As for diffusion in equilibrium, the path needn't pass through that form, though a guest that starts there has to get out of it first. The guest may take a host atom's site while that atom stays beside it (within 3.3 Å for the lowest form, unless the path has a lower one, and about 4.7 Å on the way, or 0.3 Å more in the larger cell). It leaves out the energy to form the defect, and any trapping at others. That path is r²SCAN's, for travel in all three dimensions. A rough first look in r²SCAN tried the charges +3, +1 and −1. This one was taken as the lowest of those over part of the gap. It needn't be the stable one at a given Fermi level.", "in_every_method": "The structures are r²SCAN's, in fixed supercells on the host's r²SCAN lattice, and the other methods' values are at those. A method shares the doubts of those that it builds on. There is no zero-point, thermal or spin–orbit term, and the two functionals have no added dispersion term. The number of unpaired electrons is held. A charged cell has a uniform background, and no correction, which would nearly cancel in a barrier.", "check_against_measurements": "The only measured barriers of interstitials in oxides were of H, Li and He in TiO₂, SnO₂ and In₂O₃. The methods agreed far better with each other than with those. The search can miss a lower form or path, which no later method would mend, and a measured barrier can include trapping or be along a harder direction.", "methods": [{"method": "r²SCAN", "program": "dft", "how": "Plane-wave PAW DFT, on the host's r²SCAN lattice, with the supercell fixed and all atoms free. Forms were relaxed from many starts and joined by climbing-image elastic bands, in r²SCAN at 420 eV, in 128 sites with one mean-value k-point. The search then went on from its low forms and hops in 250 sites with the Γ point. In all it took 78 relaxations and 44 bands in r²SCAN. r²SCAN's barrier is from single points on the deciding structures, at 520 eV with one mean-value k-point. Those runs were made earlier, and aren't among the times below.", "known_error": "It missed 5 measured barriers in oxides by 0.42 eV on average (at worst 1.16 too low).", "barrier_eV": 3.04}, {"method": "HSE06", "program": "dft", "how": "r²SCAN's value, plus the change from r²SCAN to HSE06 in self-consistent single points, in 128 sites at 520 eV with one mean-value k-point.", "known_error": "It missed 5 measured barriers in oxides by 0.44 eV on average (at worst 1.17 too low).", "barrier_eV": 3.11}, {"method": "RPA+ on r²SCAN's orbitals", "program": "dft", "how": "r²SCAN's value, plus the change from r²SCAN to exact exchange with random-phase correlation and a local short-range correction, evaluated once on r²SCAN's orbitals. That is for the whole cell of 128 sites at 500 eV, without the cores' correlation, at the one k-point (½, ½, 0).", "known_error": "It missed 5 measured barriers in oxides by 0.47 eV on average (at worst 1.16 too low). Another k-point moved its change by up to 0.24 eV in a test with a small gap, and by 0.03 or less in four others.", "barrier_eV": 2.98, "each_run_with_its_scf": ["58.5 minutes on 60 vCPUs, with 40 GiB", "63.8 minutes on 60 vCPUs, with 41 GiB"]}, {"method": "RPA+ on HSE06's orbitals", "program": "dft", "how": "HSE06's value, plus the change from HSE06 to exact exchange with random-phase correlation and a local short-range correction, evaluated once on HSE06's orbitals. That is for the whole cell of 128 sites at 500 eV, without the cores' correlation, at the one k-point (½, ½, 0).", "known_error": "It missed 5 measured barriers in oxides by 0.47 eV on average (at worst 1.16 too low). Other k-points moved its change by up to 0.05 eV in five hops in Si and Ge.", "barrier_eV": 2.98, "each_run_with_its_scf": ["75.2 minutes on 60 vCPUs, with 65 GiB", "96.4 minutes on 60 vCPUs, with 65 GiB"]}, {"method": "CCSD(T) embedded in RPA+", "program": "dft", "how": "The value in RPA+ on HSE06's orbitals, plus the change when coupled cluster with singles, doubles and perturbative triples replaces it for a region around the defect, in the same cell and at the same k-point. It keeps about 8 to 11 virtual natural orbitals for each occupied one, with an MP2 correction for more. The rest of the crystal stays in RPA+.", "known_error": "It missed 5 measured barriers in oxides by 0.46 eV on average (at worst 1.13 too low). A larger region or more virtual orbitals moved it by up to 0.03 eV in five simple closed-shell hops.", "why_null": "It wasn't run, since a region of whole shells, with all the nearest neighbours of the atoms that change, would have over about 33 occupied orbitals, the limit that was set for these machines' memory.", "barrier_eV": null}], "structures": {"about": "r²SCAN's places in the smaller cell, in Å, of the atoms near the change, at the minimum and then at the saddle, where like atoms are paired by nearness. The saddle needn't lie beside the minimum, so the arrows needn't show a single hop, and an atom's periodic image may be nearer to the guest than the place that is shown.", "unit_cell_ang": [[4.204, 0.0, 0.0], [0.0, 4.204, 0.0], [0.0, 0.0, 4.204]], "supercell_ang": [[0.0, 8.409, 8.409], [8.409, 0.0, 8.409], [8.409, 8.409, 0.0]], "atoms": ["B 0.00 0.00 0.00 → -0.07 0.91 1.02", "O -0.78 -0.78 -0.79 → -0.10 -0.32 -0.43", "Mg -0.03 -0.03 -2.35 → -0.09 -0.10 -2.30", "Mg -2.34 -0.03 -0.03 → -2.07 -0.06 -0.04", "Mg -0.03 -2.34 -0.03 → -0.09 -2.24 -0.11", "O -0.07 2.09 2.09 → -0.10 2.36 2.25", "Mg -0.06 -0.06 2.13 → -0.04 -0.46 2.39", "Mg -0.06 2.13 -0.06 → -0.08 2.33 -0.40", "Mg 2.13 -0.06 -0.06 → 1.88 -0.05 -0.03", "Mg -2.10 -2.10 -2.10 → -2.17 -2.18 -2.18", "O -2.35 0.00 -2.35 → -2.20 -0.07 -2.23", "O 0.00 -2.35 -2.35 → -0.08 -2.24 -2.25", "O -2.34 -2.34 0.00 → -2.19 -2.22 -0.07", "Mg 2.02 2.02 2.02 → 1.88 1.96 1.98", "Mg -2.17 2.02 2.02 → -2.07 1.97 1.99", "O -2.24 -0.09 2.06 → -2.29 -0.20 2.14", "O 2.09 -0.07 2.09 → 2.14 -0.23 2.16", "O 2.09 2.09 -0.08 → 2.08 2.12 -0.19", "O -2.24 2.06 -0.09 → -2.24 2.11 -0.18", "O 2.06 -0.09 -2.24 → 2.02 -0.07 -2.23", "O 2.06 -2.24 -0.09 → 2.01 -2.21 -0.07", "O -0.09 2.06 -2.24 → -0.09 2.07 -2.30", "O -0.09 -2.24 2.06 → -0.08 -2.33 2.07"]}, "run_times": ["r²SCAN single point, in the DFT code, 2 runs (129 atoms): 24 to 27 s each on 16 vCPUs (AMD EPYC).", "HSE06 single point, in the DFT code, 2 runs (129 atoms): 166 to 212 s each on 16 vCPUs (AMD EPYC).", "RPA+ single point on r²SCAN's orbitals, in the DFT code, 2 runs (129 atoms): 3,510 to 3,826 s each on 60 vCPUs (Intel Xeon).", "RPA+ single point on HSE06's orbitals, in the DFT code, 2 runs (129 atoms): 4,514 to 5,787 s each on 60 vCPUs (Intel Xeon)."]}